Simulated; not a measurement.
{"property": "binding energies and charge levels of a defect pair", "host": "3C-SiC", "formula": "SiC", "space_group": "F-43m", "defect": "C on a site of Si next to an interstitial H", "symbol": "C_Si–H_i", "method": "The defects' values and the gaps are calculated by DFT, and not measured. The main ones are the hybrid HSE06's, with r²SCAN's beside them where those were obtained. The program is the DFT code, a plane-wave PAW code, at 420 eV, with one mean-value k-point in each supercell. In every functional the cell is held at r²SCAN's lattice, and the host's sites and the distances between them are r²SCAN's. At each charge r²SCAN relaxed many starts in the small cell (sites, bonds made or broken, spins and random moves), and the best of those in the main cell. HSE06 then relaxed the best few at the charges that might be stable, with further starts where a carrier might settle on one atom. In the main cell the lowest states' energies add r²SCAN's change from that k-point to a 2×2×2 mesh. Charged cells have Kumagai and Oba's correction (Phys. Rev. B 89, 195205), by our own code, with the static permittivity. Band edges are the perfect crystal's in the same functional, a hybrid's from a coarse mesh plus r²SCAN's change to a fine one, and they aren't shifted to the measured gap. As a check of the size, r²SCAN's lowest structures were relaxed again in the large cell. There is no spin–orbit coupling, dispersion term or vibrational energy. Each run's spin is collinear and fixed. Open shells with no net spin were tried only on dangling bonds in a covalent crystal, or where some moments had turned over by themselves. Holes on separate anions were mostly tried only with parallel spins, so their net spin is undecided.", "known_error": "Against 60 measured levels of pairs, most of them in Si and none a deep one in an oxide, this method's HSE06 missed by 0.09 eV on average and by at most 0.42, so close levels or spins may be in the wrong order, and 14 of the 60 came out metastable or at or beyond a band's edge. Against 18 measured binding energies HSE06 missed by 0.21 eV on average and by at most 0.74, nearly always binding too strongly. Other functionals' values weren't checked against measurements. Levels in wide-gap oxides and nitrides are probably less sure, since they move with the share of exact exchange. The large cell moved about 95% of r²SCAN's levels and bindings by 0.09 eV or less, though it tends to move a layered host's further. Searching 61 defects again, with three times the random moves, found a lower state in HSE06 for 5 of them, by 0.2 to 0.5 eV, and at 7 of 183 stable charges.", "definitions": "The two parts are nearest neighbours of their kinds of site, and an interstitial lies beside its partner or on an atom beside it. A binding energy is the separate parts' energy less the pair's, so it's positive where they attract. At a fixed charge the parts share it in the cheapest way that their counted states allow, which may leave a hole (h⁺) or an electron (e⁻) to the crystal. At a given Fermi level each has its own stable charge, and electrons come and go at that level. A neutral defect is the lowest of its neutral state and its charged ones with their carriers given to the crystal, at the band's edge or self-trapped. Each charge has the lowest sites, shape and spin that were found for it, so a level may join states on unlike sites. Levels are thermodynamic. Stable charges, structures and unlabelled values are HSE06's. A level at or just beyond an edge is of a localised state, and may lie inside the real gap, above all where HSE06's is too narrow. Another functional's values are for the same charges, from its own valence band, and may lie outside its own gap. They're left out where no such state was obtained in it, or its lowest isn't counted. A state isn't counted if a carrier has over 30% of its weight spread on the far half of the atoms, so shallow, hydrogen-like levels are missing, and such a donor or acceptor shows as charged across the gap. Nor is one in which the host breaks down at an extreme charge, by joining its anions with more holes than the parts bring or by further atoms leaving their sites, though most that have a milder charge's shape do count, as do most pairs with v_O at +2. Such states weren't searched in full. A state's energy is its cell's less the perfect cell's, with its electrons exchanged at the valence band's top and no reservoir for its atoms. Its nearest atoms are in Å from its middle. An atom's moment is the spin in its share of the cell, which can be a neighbour's dangling bond's. A small v is a vacancy.", "notes_with_values_in_HSE06_unless_they_name_another_method": [], "band_gap_eV": {"HSE06": 2.23, "r2SCAN": 1.71}, "binding_energies": {"at_fixed_charge": [{"reaction": "C_Si(0) + H_i(+1) → C_Si–H_i(+1)", "binding_eV": {"HSE06": 1.48, "r2SCAN": 1.61, "r2SCAN_in_the_large_cell": 1.6}}, {"reaction": "C_Si(0) + H_i(+1) + e⁻ → C_Si–H_i(0)", "binding_eV": {"HSE06": 2.23}}], "by_fermi_level_in_HSE06": [{"fermi_level": "the valence band's top", "reaction": "C_Si(0) + H_i(+1) → C_Si–H_i(+1)", "binding_eV": {"HSE06": 1.48}}, {"fermi_level": "mid-gap", "reaction": "C_Si(0) + H_i(+1) → C_Si–H_i(+1)", "binding_eV": {"HSE06": 1.48}}, {"fermi_level": "the conduction band's bottom", "reaction": "C_Si(0) + H_i(-1) → C_Si–H_i(0) + e⁻", "binding_eV": {"HSE06": 1.26}}], "between_neutral_defects_in_HSE06": {"binding_eV": {"HSE06": 2.23}, "with_their_carriers_in_the_crystal": ["H_i(+1)"]}}, "stable_charges_in_HSE06": [1, 0], "charge_transition_levels": [{"transition": "(+1/0)", "above_valence_band_eV": {"HSE06": 1.48, "r2SCAN": 1.07, "r2SCAN_in_the_large_cell": 1.05}, "below_conduction_band_in_HSE06_eV": 0.75}], "parts_alone": {"C_Si": {"stable_charges_in_HSE06": [0], "charge_transition_levels": []}, "H_i": {"stable_charges_in_HSE06": [1, -1], "charge_transition_levels": [{"transition": "(+1/-1)", "above_valence_band_eV": {"HSE06": 1.74, "r2SCAN": 1.29, "r2SCAN_in_the_large_cell": 1.29}, "below_conduction_band_in_HSE06_eV": 0.49}], "levels_of_metastable_charges_between": [{"transition": "(0/-1)", "above_valence_band_eV": {"HSE06": 1.11, "r2SCAN": 0.77}, "below_conduction_band_in_HSE06_eV": 1.12}]}}, "states": [{"method": "HSE06, with r²SCAN's change to the finer mesh in its energy", "charge": 1, "stable_for_fermi_levels_eV": [0.0, 1.48], "net_spin_μB": 0, "structure": "One C lies 0.55 Å from a 4-fold site of Si, with 3 C at 1.53 Å and 1 H at 1.63 Å. One H lies between the sites, with 1 C at 1.08 Å. Those two atoms are 1.63 Å apart.", "energy_eV": {"HSE06": 372.455}, "of_which_Kumagai_Oba_correction_eV": 0.11, "nearest_atoms": ["C -0.47 -0.47 -0.47", "H 0.47 0.47 0.47", "C 1.09 1.09 1.09", "C -1.15 -1.15 0.72", "C -1.15 0.72 -1.15", "C 0.72 -1.15 -1.15", "Si 2.08 -0.12 2.08", "Si 2.08 2.08 -0.12", "Si -0.12 2.08 2.08"]}, {"method": "HSE06, with r²SCAN's change to the finer mesh in its energy", "charge": 0, "stable_for_fermi_levels_eV": [1.48, 2.23], "net_spin_μB": 1, "structure": "One C lies 0.61 Å from a 4-fold site of Si, with 3 C at 1.57 Å and 1 H at 1.65 Å. One H lies between the sites, with 1 C at 1.09 Å. Those two atoms are 1.65 Å apart. Its largest moments, in μB, are 0.48 on C.", "energy_eV": {"HSE06": 373.93}, "of_which_Kumagai_Oba_correction_eV": 0, "nearest_atoms": ["C -0.48 -0.48 -0.48", "H 0.48 0.48 0.48", "C 1.11 1.11 1.11", "C 0.77 -1.15 -1.16", "C -1.15 0.77 -1.16", "C -1.15 -1.15 0.77", "Si -0.10 2.10 2.10", "Si 2.10 -0.10 2.10", "Si 2.10 2.10 -0.10", "Si -0.17 -2.32 -2.32", "Si -2.32 -0.17 -2.32", "Si -2.32 -2.32 -0.17"]}, {"method": "HSE06, with r²SCAN's change to the finer mesh in its energy", "charge": -1, "stable_for_fermi_levels_eV": null, "net_spin_μB": 0, "structure": "One C lies 0.75 Å from a 4-fold site of Si, with 3 C at 1.59 Å and 1 H at 1.77 Å. One H lies between the sites, with 1 C at 1.09 Å. Those two atoms are 1.77 Å apart.", "energy_eV": {"HSE06": 376.373}, "of_which_Kumagai_Oba_correction_eV": 0.174}], "search": {"charges_tried": [-3, -2, -1, 0, 1, 2, 3], "r2SCAN_relaxations_in_the_small_cell": 306, "r2SCAN_relaxations_in_the_main_cell": 15, "HSE06_relaxations": 6}, "host_crystal": {"lattice": "relaxed in r²SCAN", "primitive_cell_Å": ["2.1781 -2.1781 0.0000", "-2.1781 0.0000 -2.1781", "2.1781 2.1781 0.0000"], "atoms_Å": ["Si 0.0000 0.0000 0.0000", "C 1.0891 -1.0891 -1.0891"], "static_permittivity_in_r2SCAN_xx_yy_zz": [9.8, 9.8, 9.8], "supercells": {"small": {"atoms": 90, "nearest_image_Å": 10.2}, "main": {"atoms": 216, "nearest_image_Å": 13.1, "matrix": [[-3, 0, 3], [-3, 0, -3], [-3, -6, -3]], "k_point": [0.23, -0.23, -0.25]}, "large": {"atoms": 512, "nearest_image_Å": 17.4}}}, "run_times": ["search of many r²SCAN relaxations, four at a time, in the small cell, 10 runs (90 to 91 atoms): 301 to 829 s each on 16 vCPUs (AMD EPYC).", "r²SCAN relaxation, in the main cell, 16 runs: 47 to 160 s each on 8 vCPUs (AMD EPYC, Intel Xeon).", "HSE06 band edges, in the primitive cell (2 atoms): 6 s on 32 vCPUs (AMD EPYC).", "r²SCAN band edges, in the primitive cell, 2 runs (2 atoms): 4 to 17 s each on 32 vCPUs (AMD EPYC).", "HSE06 relaxation, in the main cell, 7 runs: 5 to 12 s each on one H100.", "r²SCAN single point, in the main cell on 2×2×2 k-points, 10 runs: 58 to 154 s each on 16 vCPUs (AMD EPYC).", "r²SCAN single point, in the main cell, 3 runs: 37 to 66 s each on 8 vCPUs (AMD EPYC).", "r²SCAN relaxation, in the large cell, 4 runs: 6 to 10 s each on one H100."]}